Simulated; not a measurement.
{"series": "Capture at the levels of F_i–O_i in SiGe, ordered as zinc blende (the real alloy is random)", "what_changes": "the charge", "about": "These values are gathered from the members' own records, and the series may have further members that aren't given here. A pair of members is compared in the methods that have both. The methods disagree on it if two put it in opposite orders, each by more than any stated margin, and it's otherwise too close to tell if one is within that margin. Signs are counted likewise. A percentage is null where the mean size is within the margin. Agreement between methods doesn't show that they're right.", "quantities": [{"quantity": "the level above the valence band, in eV", "methods_and_checks": ["DFT, in supercells of 120 to 224 sites, with the screened hybrid HSE06, r²SCAN with 1/ε∞ of exact exchange (DD-r²SCAN), the middle-range hybrid HISS and plain r²SCAN. Each has its own band edges and its own curves, along the line between the two charges' minima. A small v is a vacancy. HSE06's levels passed their lab check, missing 55 measured ones, mostly in Si, Ge and GaN, by 0.13 eV on average (10% of the gap), while HISS's and r²SCAN's failed it. HSE06's differences within a host missed by 0.14 eV, nearly their own mean size, its only three in oxides were about 0.4 eV too shallow, and no gate oxide or silicon nitride was checked."], "members": [{"member": "(+1/0)", "note": "0 is never the stable charge. Its own record has further notes.", "DD-r²SCAN": 0.57, "HISS": 0.88, "r²SCAN": 0.37}, {"member": "(0/-1)", "note": "0 is never the stable charge.", "HSE06": 0.21, "DD-r²SCAN": 0.2, "HISS": 0.4, "r²SCAN": 0.03}]}, {"quantity": "the mean of the two charges' relaxation energies, in eV", "methods_and_checks": ["DFT, in supercells of 120 to 224 sites, with the screened hybrid HSE06, r²SCAN with 1/ε∞ of exact exchange (DD-r²SCAN), the middle-range hybrid HISS and plain r²SCAN. Each has its own band edges and its own curves, along the line between the two charges' minima. A small v is a vacancy. These missed their lab check: 20 in HSE06, mostly in GaN, were too large by 0.17 eV on average (53% of their mean), as an offset and not a factor, though changes within a host were good to 28%."], "members": [{"member": "(+1/0)", "note": "0 is never the stable charge. Its own record has further notes. HSE06's, DD-r²SCAN's, HISS's and r²SCAN's rest on an extended curve.", "HSE06": 0.63, "DD-r²SCAN": 0.63, "HISS": 0.73}, {"member": "(0/-1)", "note": "0 is never the stable charge. HSE06's, DD-r²SCAN's, HISS's and r²SCAN's rest on an extended curve.", "HSE06": 0.38, "DD-r²SCAN": 0.36, "HISS": 0.5, "r²SCAN": 0.25}]}, {"quantity": "the classical barrier to capturing an electron, in eV, where the level is in the gap and the curves give one under 2.5", "methods_and_checks": ["DFT, in supercells of 120 to 224 sites, with the screened hybrid HSE06, r²SCAN with 1/ε∞ of exact exchange (DD-r²SCAN), the middle-range hybrid HISS and plain r²SCAN. Each has its own band edges and its own curves, along the line between the two charges' minima. A small v is a vacancy. These missed their lab check: half of 16 in HSE06 were 0.12 to 2.3 eV where the measured activation energy is under 0.09, so a high one doesn't show that the real capture is slow."], "members": [{"member": "(+1/0)", "note": "0 is never the stable charge. Its own record has further notes. HSE06's and HISS's rest on an extended curve.", "HSE06": 0.0, "HISS": 0.0}, {"member": "(0/-1)", "note": "0 is never the stable charge. HSE06's, DD-r²SCAN's and r²SCAN's rest on an extended curve.", "HSE06": 0.09, "HISS": 0.09, "r²SCAN": 0.09}]}, {"quantity": "the classical barrier to capturing a hole, in eV, where the level is in the gap and the curves give one under 2.5", "methods_and_checks": ["DFT, in supercells of 120 to 224 sites, with the screened hybrid HSE06, r²SCAN with 1/ε∞ of exact exchange (DD-r²SCAN), the middle-range hybrid HISS and plain r²SCAN. Each has its own band edges and its own curves, along the line between the two charges' minima. A small v is a vacancy. These missed their lab check: half of 16 in HSE06 were 0.12 to 2.3 eV where the measured activation energy is under 0.09, so a high one doesn't show that the real capture is slow."], "members": [{"member": "(+1/0)", "note": "0 is never the stable charge. Its own record has further notes. r²SCAN's rests on an extended curve.", "HISS": 0.07}, {"member": "(0/-1)", "note": "0 is never the stable charge. HSE06's, DD-r²SCAN's, HISS's and r²SCAN's rest on an extended curve.", "HSE06": 0.01, "DD-r²SCAN": 0.01, "HISS": 0.0, "r²SCAN": 0.03}]}]}